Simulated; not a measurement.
{"material": "amorphous Sc₀.₈Zr₀.₂O₀.₉₇N₀.₄₂ on 4H-SiC", "family": "amorphous insulators on GaN and silicon carbide", "design": {"channel": "4H-SiC", "host": "Sc", "guest": "Zr", "share": 0.2, "nitrogen": 0.3}, "what": "one cell of amorphous Sc₀.₈Zr₀.₂O₀.₉₇N₀.₄₂", "formula": "Sc36Zr9N18O45", "method": "Quenched from the melt with the learned potential PET-MAD, which also gave the vibrations, and relaxed with its cell in r²SCAN (our DFT code). The gap with vibrations is from one snapshot, so its difference from the gap at rest is noisy. A gap is at Γ. It passes over one filled level for every 20 anions, and up to as many empty ones that are spread over fewer than ten atoms. The optical permittivity is from r²SCAN in VASP.", "check_against_measurements": {"summary": "Barriers for holes were compared with 18 photoemission values from three groups, mostly of simple oxides on GaN. A change of insulator within one group's values was 0.63 eV off, against 1.03 eV for predicting no change, but among the metal oxides alone it was hardly better than predicting no change. Barriers for electrons failed the same check (1.6 eV off, no better than no change), and oxynitrides, the interface's own dipole and the other properties are unchecked.", "properties": {"barrier for holes": {"bar": "missed, with an error in a change of 0.63 eV, where 0.5 was allowed and predicting no change gives 1.03", "least_change_taken_as_resolved": "0.65 eV"}}, "failed": {"barrier for electrons": "an error in a change of 1.63 eV, against a bar of 0.50 and 1.60 for predicting no change"}}, "known_limit": "Against 12 measured cases on GaN and SiC, ten of this method's conduction edges were within about 0.8 eV, as often high as low. MgO's was about 3 eV too low, and that of an oxide of Al and Ti 1.5 eV too high. So a change in the barrier for electrons between insulators was no better than predicting none.", "caveats": ["By our own rule, a cell is partly crystallised if its cations' strongest Bragg peak is over half a perfect crystal's. Glassy ones have 0.15 to 0.4 of it, and some lie between.", "The hybrid's gaps of these glasses can miss those of real films by about 2 eV either way. Silica's is 9.9 eV against a measured 8.9 (Afanas'ev and Stesmans, 2000), and MgO's barriers on GaN are 2.3 eV for holes and 0.1 for electrons, against a measured 1.2 and 2.8 (Supardan and colleagues, 2019)."], "quench_ps": 13.8, "partly_crystallised": false, "gap_ev": {"r2scan": 3.101, "hse06": 4.023, "dielectric_dependent_pbe0": 4.335, "dielectric_dependent_pbe0_with_vibrations": 4.048}, "cations": {"Sc": {"anions_around": 5.472, "median_bond_angstrom": 2.122}, "Zr": {"anions_around": 5.556, "median_bond_angstrom": 2.082}}, "largest_force_left_ev_angstrom": 0.018, "structure_from_learned_potential": {"lattice_angstrom": [[11.278, 0.0, 0.0], [0.0, 11.278, 0.0], [0.0, 0.0, 11.278]], "sites_fractional": [["N", 0.1663, 0.1107, 0.3897], ["O", 0.4646, 0.4172, 0.6268], ["O", 0.9311, 0.9084, 0.0233], ["Zr", 0.2142, 0.9964, 0.5284], ["N", 0.9072, 0.6535, 0.3411], ["O", 0.5763, 0.8628, 0.052], ["Sc", 0.6519, 0.1194, 0.1649], ["Sc", 0.1974, 0.4416, 0.7833], ["Sc", 0.9583, 0.587, 0.7493], ["O", 0.4479, 0.4264, 0.3118], ["Sc", 0.5864, 0.4236, 0.1814], ["O", 0.9801, 0.4544, 0.1785], ["N", 0.9556, 0.5299, 0.561], ["Sc", 0.5997, 0.1029, 0.8918], ["Sc", 0.0105, 0.9325, 0.7083], ["O", 0.7057, 0.2314, 0.8351], ["Sc", 0.4755, 0.9437, 0.3459], ["Zr", 0.1782, 0.2877, 0.4657], ["N", 0.7195, 0.7582, 0.8596], ["O", 0.6315, 0.9583, 0.7689], ["Sc", 0.8563, 0.3311, 0.1551], ["Sc", 0.2467, 0.6707, 0.0384], ["Sc", 0.4318, 0.9847, 0.0733], ["Zr", 0.8174, 0.6472, 0.5065], ["N", 0.9791, 0.2891, 0.4384], ["N", 0.513, 0.1513, 0.046], ["Sc", 0.0052, 0.7927, 0.2711], ["O", 0.4384, 0.4095, 0.073], ["O", 0.1879, 0.2879, 0.9455], ["N", 0.7611, 0.3213, 0.5828], ["Sc", 0.764, 0.8453, 0.7074], ["O", 0.5881, 0.5, 0.8218], ["O", 0.5288, 0.6463, 0.9883], ["O", 0.904, 0.9255, 0.345], ["Sc", 0.7675, 0.2759, 0.4071], ["N", 0.176, 0.3056, 0.6517], ["Sc", 0.7593, 0.1569, 0.6806], ["N", 0.9442, 0.2521, 0.0067], ["O", 0.7951, 0.6926, 0.074], ["Sc", 0.0012, 0.475, 0.3599], ["N", 0.3639, 0.2642, 0.4807], ["O", 0.2829, 0.2696, 0.1929], ["O", 0.1239, 0.7721, 0.129], ["Sc", 0.4922, 0.9812, 0.6621], ["Sc", 0.2906, 0.4551, 0.2146], ["Sc", 0.6441, 0.4493, 0.6601], ["Sc", 0.8043, 0.5768, 0.2034], ["N", 0.4527, 0.7868, 0.7003], ["O", 0.8327, 0.1626, 0.2275], ["O", 0.1728, 0.8427, 0.6453], ["Sc", 0.0621, 0.2039, 0.8482], ["N", 0.2987, 0.5872, 0.8691], ["Sc", 0.0701, 0.402, 0.02], ["Sc", 0.2202, 0.1023, 0.2135], ["O", 0.4441, 0.9764, 0.886], ["O", 0.1371, 0.7675, 0.3898], ["O", 0.155, 0.6037, 0.6821], ["Zr", 0.2863, 0.7213, 0.7502], ["O", 0.238, 0.821, 0.9029], ["O", 0.1901, 0.5143, 0.0822], ["O", 0.0632, 0.0339, 0.1663], ["O", 0.7381, 0.0483, 0.0206], ["Sc", 0.5415, 0.8119, 0.8696], ["Sc", 0.4336, 0.2418, 0.3176], ["O", 0.8487, 0.9974, 0.7121], ["O", 0.5097, 0.7641, 0.3554], ["O", 0.6431, 0.9752, 0.2716], ["O", 0.7194, 0.8104, 0.5294], ["O", 0.6132, 0.2571, 0.2823], ["Zr", 0.943, 0.3519, 0.6081], ["O", 0.9168, 0.2337, 0.7457], ["Sc", 0.3853, 0.4635, 0.4732], ["Sc", 0.9812, 0.0925, 0.395], ["O", 0.315, 0.0579, 0.6699], ["O", 0.8038, 0.507, 0.7908], ["Zr", 0.3866, 0.2571, 0.6659], ["O", 0.2663, 0.0453, 0.0333], ["O", 0.7981, 0.1039, 0.4796], ["O", 0.5644, 0.9809, 0.4991], ["Zr", 0.7393, 0.9523, 0.4185], ["Sc", 0.9096, 0.0846, 0.0777], ["O", 0.6263, 0.5884, 0.2189], ["N", 0.7428, 0.4338, 0.0509], ["Sc", 0.7638, 0.855, 0.0102], ["N", 0.1946, 0.4557, 0.3808], ["Sc", 0.4428, 0.4915, 0.9105], ["O", 0.3632, 0.6428, 0.488], ["O", 0.4023, 0.0764, 0.2548], ["O", 0.795, 0.42, 0.3094], ["O", 0.0373, 0.0143, 0.553], ["O", 0.33, 0.8964, 0.4411], ["Sc", 0.0801, 0.7006, 0.5538], ["Sc", 0.359, 0.2555, 0.0135], ["Sc", 0.5219, 0.7218, 0.1615], ["Sc", 0.8329, 0.3436, 0.8845], ["O", 0.3789, 0.33, 0.8391], ["Sc", 0.1054, 0.9199, 0.0241], ["N", 0.6519, 0.5828, 0.5414], ["Zr", 0.3125, 0.7373, 0.3408], ["O", 0.3516, 0.633, 0.1942], ["N", 0.0269, 0.4447, 0.8461], ["O", 0.3814, 0.8537, 0.1979], ["Zr", 0.7023, 0.5879, 0.9333], ["Sc", 0.2689, 0.9944, 0.8437], ["O", 0.5314, 0.1563, 0.7011], ["Sc", 0.5331, 0.7172, 0.5322], ["N", 0.091, 0.0253, 0.8511], ["N", 0.9295, 0.7542, 0.6534]]}, "structure_after_r2scan": {"lattice_angstrom": [[11.483, 0.478, -0.002], [0.478, 11.513, -0.112], [-0.002, -0.112, 10.725]], "sites_fractional": [["N", 0.16, 0.1042, 0.3888], ["O", 0.4713, 0.4142, 0.6061], ["O", 0.9368, 0.8741, 0.082], ["Zr", 0.1988, 0.9723, 0.5156], ["N", 0.9291, 0.6488, 0.3614], ["O", 0.5846, 0.8658, 0.0373], ["Sc", 0.6502, 0.1219, 0.1455], ["Sc", 0.2231, 0.4612, 0.7943], ["Sc", 0.9453, 0.6269, 0.8011], ["O", 0.4321, 0.4168, 0.3222], ["Sc", 0.5748, 0.4166, 0.2009], ["O", 0.9076, 0.4891, 0.1596], ["N", 0.96, 0.5424, 0.6225], ["Sc", 0.6106, 0.0908, 0.8651], ["Sc", 0.0051, 0.9373, 0.7145], ["O", 0.7009, 0.2125, 0.7971], ["Sc", 0.4748, 0.9464, 0.3425], ["Zr", 0.1818, 0.2876, 0.4641], ["N", 0.7657, 0.7334, 0.875], ["O", 0.6158, 0.9299, 0.7788], ["Sc", 0.8373, 0.3381, 0.1466], ["Sc", 0.21, 0.6523, 0.0169], ["Sc", 0.4289, 0.9756, 0.0568], ["Zr", 0.8465, 0.6625, 0.5312], ["N", 0.9858, 0.3138, 0.4093], ["N", 0.5034, 0.1349, 0.0201], ["Sc", 0.9949, 0.7945, 0.2758], ["O", 0.4346, 0.4033, 0.0709], ["O", 0.1669, 0.3288, 0.928], ["N", 0.7619, 0.3292, 0.5694], ["Sc", 0.7739, 0.8523, 0.7255], ["O", 0.6506, 0.4808, 0.8072], ["O", 0.5572, 0.6387, 0.9806], ["O", 0.8939, 0.9255, 0.3459], ["Sc", 0.7463, 0.2595, 0.3896], ["N", 0.2028, 0.3239, 0.6496], ["Sc", 0.8049, 0.1586, 0.6568], ["N", 0.9308, 0.2601, 0.992], ["O", 0.7488, 0.697, 0.1307], ["Sc", 0.0333, 0.4895, 0.3063], ["N", 0.3586, 0.2331, 0.4733], ["O", 0.2785, 0.2711, 0.1801], ["O", 0.1485, 0.7831, 0.1704], ["Sc", 0.4694, 0.9608, 0.6651], ["Sc", 0.2916, 0.4566, 0.209], ["Sc", 0.6382, 0.4589, 0.6208], ["Sc", 0.7625, 0.5779, 0.2825], ["N", 0.4777, 0.7518, 0.6806], ["O", 0.8267, 0.1701, 0.2182], ["O", 0.1756, 0.839, 0.6702], ["Sc", 0.0566, 0.211, 0.8581], ["N", 0.3363, 0.5896, 0.8782], ["Sc", 0.0335, 0.4478, 0.0041], ["Sc", 0.2152, 0.1127, 0.2037], ["O", 0.4045, 0.8985, 0.8693], ["O", 0.1336, 0.7944, 0.416], ["O", 0.2415, 0.5977, 0.6365], ["Zr", 0.3166, 0.7181, 0.7524], ["O", 0.2028, 0.8069, 0.9176], ["O", 0.1305, 0.5122, 0.1424], ["O", 0.0509, 0.0518, 0.1755], ["O", 0.7502, 0.0364, 0.0072], ["Sc", 0.5577, 0.7837, 0.8615], ["Sc", 0.4242, 0.2352, 0.3057], ["O", 0.8391, 0.0027, 0.7359], ["O", 0.5981, 0.7993, 0.3407], ["O", 0.6375, 0.9973, 0.2617], ["O", 0.7303, 0.8164, 0.5476], ["O", 0.5977, 0.2432, 0.2814], ["Zr", 0.9324, 0.3729, 0.5836], ["O", 0.936, 0.2533, 0.7263], ["Sc", 0.3527, 0.4952, 0.4823], ["Sc", 0.9803, 0.0903, 0.368], ["O", 0.288, 0.0289, 0.6665], ["O", 0.8757, 0.492, 0.8908], ["Zr", 0.3881, 0.2633, 0.6555], ["O", 0.2563, 0.0293, 0.0302], ["O", 0.784, 0.1005, 0.4741], ["O", 0.5564, 0.9827, 0.5055], ["Zr", 0.7252, 0.9444, 0.4151], ["Sc", 0.9117, 0.0888, 0.0552], ["O", 0.5939, 0.5795, 0.2359], ["N", 0.6968, 0.399, 0.0398], ["Sc", 0.7698, 0.8477, 0.0344], ["N", 0.1983, 0.458, 0.3869], ["Sc", 0.4853, 0.4834, 0.9094], ["O", 0.3962, 0.6515, 0.4249], ["O", 0.3904, 0.0687, 0.2394], ["O", 0.7406, 0.4073, 0.2977], ["O", 0.0228, 0.018, 0.5539], ["O", 0.3414, 0.8852, 0.434], ["Sc", 0.1007, 0.6995, 0.5731], ["Sc", 0.3623, 0.2647, 0.9968], ["Sc", 0.5527, 0.7314, 0.1609], ["Sc", 0.7841, 0.3402, 0.8738], ["O", 0.3855, 0.3521, 0.836], ["Sc", 0.1029, 0.9118, 0.0443], ["N", 0.6932, 0.5864, 0.5], ["Zr", 0.2913, 0.7501, 0.3027], ["O", 0.3278, 0.623, 0.1711], ["N", 0.0943, 0.5722, 0.8919], ["O", 0.4032, 0.8406, 0.1955], ["Zr", 0.7311, 0.578, 0.979], ["Sc", 0.2399, 0.9691, 0.8412], ["O", 0.4829, 0.1259, 0.7334], ["Sc", 0.555, 0.7143, 0.4979], ["N", 0.0616, 0.0297, 0.8817], ["N", 0.9449, 0.7717, 0.6721]]}, "run_times": ["r²SCAN and HSE06 on the channel's crystal in our DFT code (8 atoms): 8 s on 16 vCPUs (Intel Xeon).", "melt, quench and vibrations of the glass with PET-MAD, 6 runs (108 atoms): 1,032 to 2,112 s each on 4 vCPUs (AMD EPYC, Intel Xeon).", "r²SCAN relaxation of the glass in our DFT code, 6 runs (108 atoms): 153 to 685 s each on 16 vCPUs (Intel Xeon).", "levels of the glass in our DFT code, once with HSE06 and twice with dielectric-dependent PBE0, 6 runs (108 atoms): 438 to 894 s each on 16 vCPUs (Intel Xeon).", "melt and quench of the insulator on the channel with PET-MAD, 10 runs (286 atoms): 1,206 to 2,056 s each on 16 vCPUs (AMD EPYC, Intel Xeon).", "r²SCAN relaxation of the stack in our DFT code, 10 runs (382 atoms): 222 to 568 s each on 16 vCPUs (Intel Xeon)."]}